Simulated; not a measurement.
{"formula": "Cs2AgPuI6", "space_group": "C2/m", "property": "electric field gradients and quadrupole couplings", "method": {"name": "r²SCAN+U (U = 1 eV on Pu)", "program": "dft", "known_error": "In our tests on 74 crystals, none a known magnet or with a U, 83 quadrupole couplings lay typically 10% from the measured ones, but small ones can be far off, and in four salts with nearly degenerate d orbitals Fe's Mössbauer splittings were mostly 1.6 to 3 times too large."}, "notes": ["The gradients are for atoms at rest. Vzz is the tensor's principal value of largest size. A coupling is the size of eQVzz/h, for the isotope's tabulated quadrupole moment Q (Stone, IAEA, INDC(NDS)-0833, 2021). A site's number counts its element's sites in the structure's order.", "Spin–orbit coupling is left out, which can move the gradients at and beside Pu and I. In our tests it moved some heavy elements' by next to nothing, and Bi's in Bi₂Se₃ by over half.", "The gradients are those of the magnetic state, whose order, uneven filling of the orbitals or slight distortion can give a site a gradient or an asymmetry that the structure's symmetry forbids. Where it makes a site's atoms differ, the largest is given. An NQR line leaves out the hyperfine field of that order, which would split it.", "The remaining notes are on the crystal's structure and ground state.", "r²SCAN+U can choose the wrong magnetic order, or give one to a crystal that really has none."], "caution": "Some of these results are doubtful; see the notes after them.", "values": {"sites": {"Cs": {"Vzz_1e21_V_per_m2": 1.54, "asymmetry": 0.78, "isotope": "133Cs", "quadrupole_coupling_size_MHz": 0.128, "highest_NQR_line_MHz": 0.026}, "Ag": {"Vzz_1e21_V_per_m2": -2.76, "asymmetry": 0.67}, "Pu": {"Vzz_1e21_V_per_m2": null}, "I1": {"Vzz_1e21_V_per_m2": 11.3, "asymmetry": 0.94, "Vzz_axis": "at 20° to its shortest bond (to Ag)", "isotope": "127I", "quadrupole_coupling_size_MHz": 188, "highest_NQR_line_MHz": 50.1}, "I2": {"Vzz_1e21_V_per_m2": -10.6, "asymmetry": 0.89, "Vzz_axis": "at 89° to its shortest bond (to Pu)", "isotope": "127I", "quadrupole_coupling_size_MHz": 177, "highest_NQR_line_MHz": 47.6}}}, "structure": {"cell": {"a": 14.649, "b": 8.545, "c": 7.249, "beta": 94.56}, "sites": [["Cs", "4i", 0.3372, 0, 0.2528], ["Ag", "2a", 0, 0, 0], ["Pu", "2c", 0, 0, 0.5], ["I", "4i", 0.1682, 0, 0.7893], ["I", "8j", 0.0874, 0.2548, 0.2666]], "relaxed_in": "r²SCAN+U (U = 1 eV on Pu)", "starting_structure": "a calculated one from the Alexandria database"}, "ground_state": {"method": "r²SCAN+U", "program": "dft", "energy_above_hull_meV_per_atom": 0, "magnetic_order": "antiferromagnetic", "kind_of_order_is_decided_in_this_method": false}, "notes_on_the_results": {"notes": ["In 10²¹ V/m², Vzz comes out as +7.88 (asymmetry 0.06) at Pu. That isn't given as a value, since the f shell may be partly filled, and this calculation can't be relied on for which of its orbitals are filled.", "By Löwdin's projections, I1's p orbital along the axis of Vzz holds 1.74 electrons, and the two across it 1.80 each on average; I2's p orbital along the axis of Vzz holds 1.82 electrons, and the two across it 1.76 each on average. These counts move charge from anions to cations, so they compare only between sites with like neighbours, and to about 0.03 electron. In our tests an imbalance of under 0.2 electron followed the gradient poorly.", "Where the asymmetry is near 1, Vzz's sign and axis say little.", "The remaining notes are on the crystal's structure and ground state.", "The crystal's relaxation began in space group P-3m1 with 10 atoms in the primitive cell, and didn't keep that symmetry.", "The ground state's moments on plutonium are the spins alone, without the orbital moments that spin–orbit coupling brings. The real moments on plutonium, and their order, may be quite different, or they may vanish.", "The magnetic order is undecided, since the lowest states are too close to rank with confidence. The spins lie 7.2 Å or more apart and hardly couple, so they would be paramagnetic at all but the lowest temperatures.", "The electrons with a U may settle in several states, and this is the lowest that a search found in this cell. An order of f orbitals can distort a crystal far more here than it really does."]}, "run_times": {"this_property": ["r²SCAN+U single point with electric field gradients (20 atoms, 48 k-points, spin-polarised): 70 s on 16 vCPUs (Intel Xeon).", "r²SCAN+U single point (20 atoms, 48 k-points, spin-polarised): 2.0 min on 16 vCPUs (Intel Xeon).", "Together these used 51 vCPU-minutes."]}}